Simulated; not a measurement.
{"formula": "Ba2ZrO4", "space_group": "I4/mmm", "property": "point defect", "of": {"defect": "interstitial Zr"}, "method": {"name": "HSE06 supercell at one k-point, with the atoms held where r²SCAN left them after a search in PBEsol, and corrected for its size", "program": "VASP 6.6.1, with our DFT code for the band gap and the permittivities, and pydefect 0.10.1 for the correction", "known_error": "This sort of defect wasn't checked systematically, but donors' levels deeper than 0.1 eV were 0.3 eV from measured ones on average, and anion vacancies' 0.5 eV."}, "notes": ["Charges from +4 to +2 were calculated, in a supercell of 63 atoms whose images lie 11.2 Å apart. There, at one mean-value k-point, away from Γ, VASP relaxed six defect structures with PBEsol, and then, with r²SCAN, the best at each charge that the defect held. A relaxation stops, often at its first step in the second functional, once it is predicted to gain under 4 meV more in the first or 8 meV in the second, and that gain is counted. One that runs out of steps may have up to 50 meV left. The size correction (after Kumagai and Oba) uses a static permittivity of 20 to 44 by axis.", "Where Zr has a partly filled d or f shell, its levels are less sure, since its structures and spins are r²SCAN's, and a hybrid too can misplace such a shell.", "Only its likeliest places were calculated, so a lower one may have been missed. Only the nearest neighbours are listed, so longer bonds may be left out.", "The remaining notes are on the crystal's structure and ground state.", "The gap in r²SCAN is typically 20 to 30% too narrow, by our tests."], "caution": "Some of these results are doubtful; see the notes after them.", "structure": {"cell": {"a": 4.196, "c": 13.474}, "sites": [["Ba", "4e", 0, 0, 0.3527], ["Zr", "2a", 0, 0, 0], ["O", "4c", 0, 0.5, 0], ["O", "4e", 0, 0, 0.1572]], "relaxed_in": "r²SCAN", "starting_structure": "a calculated one from the Materials Project"}, "values": {"host_band_gap_eV": 4.6, "stable_charges": null, "transition_levels": [{"charges": "+4/+2", "above_valence_band_eV": null, "below_conduction_band_eV": null}, {"charges": "+2/+1", "above_valence_band_eV": null, "below_conduction_band_eV": null}, {"charges": "+1/0", "above_valence_band_eV": null, "below_conduction_band_eV": null}]}, "ground_state": {"method": "r²SCAN", "program": "our DFT code", "energy_above_hull_meV_per_atom": 0, "magnetic_order": "none"}, "notes_on_the_results": {"notes": ["VASP then ran HSE06 on four of the defect's structures and on the perfect cell, with the atoms held. Those are the states that were stable in r²SCAN or might become so, and the hybrid hasn't tested any other charge. The valence-band top is the perfect cell's highest level, moved by r²SCAN's step from its k-point to the true top, and the gap of 4.6 eV is HSE06's by our DFT code.", "As the Fermi level rises through the gap, the defect's charge seems to go from +4 to +2, then +1, then 0. (+4/+2) isn't settled: at a charge of +3, the study in r²SCAN, with self-interaction taken out, traps its electron, and the hybrid binds it less than that study does, and by under 0.6 eV if at all, on a structure from that study. Whatever that state's energy, the charges +4 and +2 cross 3.98 eV above the valence-band top and 0.62 eV below the conduction-band bottom. The charge of +2 may not be stable at all, since the state at a charge of +3 may lie lower. (+2/+1) isn't settled: at a charge of +1, its electron might trap itself in so polar a crystal, and no distortion that would trap it was calculated. (+1/0) isn't settled: at a charge of +1, its electron might trap itself in so polar a crystal, and no distortion that would trap it was calculated. It isn't known whether the defect can turn negative.", "Counting from the valence-band top, the study from r²SCAN's energies, in the same gap, has (+4/+3) at 3.92 eV; (+3/+2) unsettled at 4.12 eV; (+2/+1) not settled; (+1/0) not settled. That study's energy at a charge of +3 isn't plain r²SCAN's, whose self-interaction tends to spread a carrier. The trapped electron's energy is taken from its orbital, as calculated in the same structure without that carrier. Not all of that study's levels are settled.", "At a charge of +4, it has 5 O at 1.99 to 2.38 Å. At a charge of +2, it has 4 O at 2.06 to 2.17 Å, and one Ba atom has moved 1.7 Å away from it.", "With self-interaction taken out, the study in r²SCAN traps an electron 0.68 eV from the conduction-band bottom, at a charge of +3. Methods can differ by half an eV or more on such a carrier, even on one structure.", "These further numbers aren't settled. A state at a charge of +3 isn't counted, since a carrier is bound less than in r²SCAN with its self-interaction taken out. If it is counted, then by HSE06's own states, at +4, +3 and +2, the metastable (+4/+3) lies 0.38 eV below the conduction-band bottom.", "HSE06 often makes so wide a gap too narrow, by a few tenths of an eV or, in the widest, by over 2 eV, so levels may lie further from one edge or both than is given, and one just inside the true gap may be missed."]}, "run_times": {"this_property": ["Our DFT code, r²SCAN single point (7 atoms, 72 k-points): 6 s on 4 vCPUs (AMD EPYC).", "Our DFT code, HSE06 single point with band energies (7 atoms, 75 k-points, bands at 3 k-points): 19 s on 16 vCPUs (AMD EPYC).", "Our DFT code, r²SCAN single point with band energies (7 atoms, 147 k-points, bands at 4 k-points): 6 s on 4 vCPUs (AMD EPYC).", "Our DFT code, r²SCAN DFPT Γ-point phonons, permittivity and Born charges with their ground state (7 atoms, 72 k-points, 72-point k-mesh for the density and further k-points of its own for the field's response): 48 s on 4 vCPUs (Intel Xeon Platinum 8259CL).", "pydefect, finite-size charge corrections, 18 runs: 2 to 5 s each on 4 vCPUs, summing to 49 s.", "Its runs, timed or not, include those on the perfect crystal, and the semilocal search for the defect's structures."]}}